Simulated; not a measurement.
{"formula": "CuAuF5", "space_group": "C2/c", "property": "relaxed structure and formation energy", "method": {"name": "r²SCAN+rVV10", "program": "our DFT code", "known_error": "On crystals of molecules or chains in our tests, it missed measured formation enthalpies by 0.07 eV per atom and volumes by 3% on average; but in 131 F-rich crystals, r²SCAN+rVV10, mostly without a U, made every volume smaller than the measured one, by 6% on average. Its competing phases and elements may have used any of our builds. Put on one zero, their energies agreed within 0.13 meV per atom in nine of ten, but about one magnetic run in fifty ended in another state."}, "notes": ["A learned potential took the relaxation's first steps, and DFT finished it. No distortion of lower symmetry was looked for, except any that an order of spins or orbitals brings, so the crystal may be unstable against one.", "The values with spin–orbit coupling rest on a further run, with no atom moved and the spins started along c. All the others leave it out. In our tests on six compounds, our DFT code and VASP differed by 0.01 eV per atom on average in the coupling's effect on the formation energy.", "The hull is built from a list of measured and predicted phases of these elements, in the same method. Most of those were relaxed by a learned potential and then loosely by DFT, which in a few left the potential's cell as it was.", "In our tests the cohesive energies of 22 transition metals missed by 0.4 eV per atom on average, and a compound carries its elements' errors in proportion.", "A label such as F1 counts that element's sites, in the structure's order.", "The formation energy is relative to fcc Cu, fcc Au and F₂ molecules.", "Its gap is called direct or indirect in the zone of the magnetic cell, which is twice as large as the crystal's primitive cell and folds its bands.", "Without a U, the gap in r²SCAN+rVV10 of a compound with moments on an open d shell can be several times too narrow.", "r²SCAN+rVV10 can choose the wrong magnetic order, or give one to a crystal that really has none."], "caution": "Some of these results are doubtful; see the notes after them.", "structure": {"cell": {"a": 6.712, "b": 7.889, "c": 6.887, "beta": 92.76}, "sites": [["Cu", "4a", 0, 0, 0], ["Au", "4e", 0, 0.3803, 0.25], ["F", "4e", 0, 0.9003, 0.25], ["F", "8f", 0.127, 0.1934, 0.3938], ["F", "8f", 0.152, 0.448, 0.8937]], "relaxed_in": "r²SCAN+rVV10", "before_relaxation": {"source": "a calculated one from the Alexandria database", "space_group": "C2/c", "cell": {"a": 7.286, "b": 8.26, "c": 6.892, "beta": 94.15}, "sites": [["Cu", "4a", 0, 0, 0], ["Au", "4e", 0, 0.3708, 0.25], ["F", "4e", 0, 0.902, 0.25], ["F", "8f", 0.122, 0.1886, 0.4005], ["F", "8f", 0.1475, 0.4616, 0.8916]]}}, "values": {"formation_energy_eV_per_atom": -1.424, "energy_above_hull_meV_per_atom": 59, "cohesive_energy_eV_per_atom": 3.19, "band_gap_eV": 1.52, "gap_is_direct": false, "least_direct_gap_eV": 1.55, "density_g_per_cm3": 6.48, "volume_Å3_per_atom": 13.01, "magnetic_order": "antiferromagnetic", "kind_of_order_is_decided_in_this_method": true, "net_moment_μB_per_formula_unit": 0.0, "formation_energy_with_spin_orbit_eV_per_atom": -1.44, "band_gap_with_spin_orbit_eV": 1.53, "dimensions_of_bonding": 1, "is_polar": false, "nearest_neighbours_Å": {"Cu–F": 1.89, "Au–F": 1.94}, "neighbours": {"Cu": "6 F (2 at 1.89, 2 at 1.91 and 2 at 2.45 Å)", "Au": "6 F (2 at 1.94, 2 at 1.95 and 2 at 2.75 Å) [AuF₄ square, angles 82 to 94°]", "F1": "2 Cu at 1.89 Å (131° apart)", "F2": "1 Cu at 1.91 Å and 1 Au at 1.95 Å (Cu–F–Au 127°)", "F3": "2 Au at 1.94 and 2.75 Å and 1 Cu at 2.45 Å"}, "shortest_distances_of_other_pairs_Å": {"Cu–Cu": 3.44, "Cu–Au": 3.46, "Au–Au": 3.93}, "lowest_mixture_of_other_formulas": [{"formula": "CuAu2F8", "space_group": "P2_1/c", "share_of_atoms": 0.786, "formation_energy_eV_per_atom": -1.382, "structure_is_by_analogy": true}, {"formula": "CuF2", "space_group": "P2_1/c", "share_of_atoms": 0.214, "formation_energy_eV_per_atom": -1.855, "structure_is_from": "the Materials Project"}], "energy_above_that_mixture_meV_per_atom": 59}, "measured": ["Measured on CuAuF5 (P-1): volume 13.74 Å³/atom (diffraction)."], "notes_on_the_results": {"notes": ["In a separate calculation of its elastic constants at 0 K, a strain lowered the structure's energy, so it came out mechanically unstable. These values are for it undistorted.", "Through its 6 F, Cu shares corners with 2 Cu (Cu–F–Cu 131°) and 6 Au. Through its 6 F, Au shares edges with 2 Au, and corners with 6 Cu.", "The strongest bonds, judged by their lengths, form chains, and the shortest contact between those is F–F at 2.33 Å.", "Another structure of this formula, a measured one (COD 1510115) in space group P-1, lies 56 meV per atom below the crystal. That structure has a formation energy of −1.480 eV per atom and 13.2 Å³ per atom, and is listed with 7 atoms in its primitive cell. On its own mesh of k-points, that structure's gap is 0.8 eV in r²SCAN+rVV10 (a full calculation may find another magnetic order, and a gap that differs by about 1 eV)."]}, "run_times": {"relaxation_and_ground_state": ["The learned potential PET-MAD, first guess at the structure, which DFT may not use (14 atoms): 14 s on 4 vCPUs (AMD EPYC).", "Our DFT code, r²SCAN+rVV10 single point, 4 runs (14 atoms): from 9 s (60 k-points, light settings) to 18 s (60 k-points, spin-polarised) on 4 vCPUs (AMD EPYC), summing to 53 s.", "Our DFT code, r²SCAN+rVV10 single point, 15 runs (spin-polarised, light settings): from 7 s (14 atoms, 60 k-points) to 24 s (28 atoms, 72 k-points) on 16 vCPUs, summing to 3.2 min.", "Our DFT code, r²SCAN+rVV10 relaxation, 5 runs (spin-polarised): from 15 s (14 atoms, 216 k-points, 2 steps) to 61 s (28 atoms, 108 k-points, 7 steps) on 16 vCPUs (AMD EPYC), summing to 2.3 min.", "Our DFT code, r²SCAN+rVV10 single point with band energies, 4 runs (28 atoms, spin-polarised): from 14 s (3×3×3 k-mesh, bands at 15 k-points) to 44 s (108 k-points, bands at 73 k-points) on 16 vCPUs (AMD EPYC), summing to 2.2 min.", "Our DFT code, r²SCAN+rVV10+SOC single point with band energies (28 atoms, 3×3×3 k-mesh, bands at 15 k-points): 42 s on 16 vCPUs (AMD EPYC).", "Together these used 2.3 vCPU-hours."]}}